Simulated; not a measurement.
{"fragment": "CH3CCH2", "formula": "C3H5", "face": "TiN(100)", "about": "Part of a network of reactions for the thermal atomic layer deposition of TiN on itself. The slab was cut from the crystal at rev-vdW-DF2's lattice (a = 4.230 Å), and is 6.4 Å thick, with its lowest 50% of atoms held and N and Ti outermost. In rev-vdW-DF2 it had the lowest surface energy of 6 endings with the film's own formula, of 6 low-index faces that aren't polar, each in its smallest cell. In rev-vdW-DF2's tests of this slab with Cl, CO and an adatom, a finer k-mesh than the energies' moved an energy of adsorption by up to 0.03 eV (1.4%), a wider cell (where the site was the same) by 0.010 eV (0.5%), and more held layers by 0.12 eV (6.2%), where the percentages are of those energies' mean size. Its low work function can bring the program's warning of density in the vacuum, but 7.5 Å more vacuum moved the energies of NH₃, NH₂ and Br by under 0.001 eV (0.1% of their binding). Vibrations are taken on a rigid slab, so by the reduced mass the stretch of a bond to one of its N, other than H's, can be a quarter or more too low.", "method": "Plane-wave PAW DFT. rev-vdW-DF2 made the structures and vibrations, from starts that learned potentials proposed, and r²SCAN+rVV10, optB88-vdW and RPBE are single points on those structures. optB88-vdW is close kin to rev-vdW-DF2, so their agreement shows little, and RPBE has no dispersion, so it binds large fragments too weakly. A star marks what is adsorbed. Each fragment is alone in its cell on a clean face, where a film that grows is crowded and rough. Energies are electronic, with no zero-point energy unless they say so. The slab is Ti48N48, with its lowest 48 atoms held, in a cell of 1.07 nm² by 25 Å, with a dipole correction. Its k-mesh is 2×2 shifted for structures and 3×3 for energies, which are extrapolated from a Gaussian smearing of 0.2 eV. Each energy had a search for lower electronic states. rev-vdW-DF2's also tested for a magnet, and the other methods have spin only where it found one. Free molecules and solids were relaxed in rev-vdW-DF2 too, in cells and meshes of their own, and each method has one cutoff for them and the slab. Atoms count as bonded within 1.22 times the sum of their covalent radii plus 0.1 Å, and hollows of different stacking aren't told apart. Wavenumbers are with the slab held still, so by the reduced mass the stretch of a bond to one of its atoms is too low, by up to about half where that atom is much the lighter.", "search": "The learned potential PET-MAD relaxed 112 starts, which were made by docking it at random sites. It then tried 64 changes to the lowest. Another learned potential relaxed 144 more starts. DFT relaxed 3 of the proposed structures.", "known_errors": ["Against 9 binding energies of H, O and small molecules on Ru, Rh and Ir, derived from measurements, the mean absolute error was 0.33 eV (29% of the mean size) in rev-vdW-DF2, 0.49 (43%) in r²SCAN+rVV10, 0.33 (29%) in optB88-vdW and 0.29 (25%) in RPBE. In rev-vdW-DF2, all of them were too strong. RPBE's error is mostly that of NH₃ and two alkanes, which it binds too weakly or not at all. In rev-vdW-DF2, 7 differences between them of over 0.2 eV (0.61 on average) were 25% off, and 100% had the right sign. So rev-vdW-DF2 missed our pass mark (0.2 eV and 25%, with differences under 50% off and 85% right in sign). Trends between faces are barely tested. No measured case had a halogen, a precursor or a large ligand, or was on Mo or a compound.", "A random 75 early fragments were searched again, about three times as hard and from another seed. In rev-vdW-DF2 that found a state over 0.1 eV lower (3% of a mean formation energy) in 6 of them, by at most 0.8 eV. The larger ones among them had had about 50 to 65 starts on PET-MAD, where later ones have 112."], "formation_energy_eV": {"reaction": "3 CH4(g) → CH3CCH2* + 3.5 H2(g)", "rev-vdW-DF2": 3.12, "r²SCAN+rVV10": 3.27, "optB88-vdW": 2.95, "RPBE": 3.9, "range": "0.95 eV, 29% of their mean size (0.32 eV without RPBE)", "signs": "agree"}, "in_rev-vdW-DF2": {"bonded": "C to 1 Ti", "bonds_to_the_slab_Å": {"C4–Ti(s)": [2.18]}, "own_bonds_Å": {"C1–H2": 1.1, "C1–H3": 1.1, "C1–C4": 1.35, "C4–C5": 1.51, "C5–H6": 1.1, "C5–H7": 1.11, "C5–H8": 1.11}, "bader_charge_e": -0.57, "bader_charges_e": {"C1": -0.12, "H2": -0.01, "H3": -0.04, "C4": -0.35, "C5": 0.01, "H6": -0.01, "H7": -0.01, "H8": -0.05}, "work_function_eV": {"clean": 3.17, "with_it": 3.67}, "d_band_centre_of_the_bonded_atoms_when_clean_eV": 0.79, "largest_move_of_a_slab_atom_Å": 0.23, "wavenumbers_cm-1": "59 66 81 215 219 239 331 486 638 870 904 965 1002 1126 1323 1372 1412 1428 1559 2834 2908 2946 2954 3016", "structure_Å": "C1 0.00 0.00 3.02; H2 -0.02 0.12 4.12; H3 0.97 -0.31 2.61; C4 -1.08 0.22 2.25; C5 -2.36 0.67 2.91; H6 -3.17 -0.06 2.76; H7 -2.24 0.85 3.99; H8 -2.72 1.63 2.46; Ti(s) -1.05 0.01 0.08"}, "run_times": ["a search for a fragment's poses with the learned potential PET-MAD (104 atoms): 382 s on 16 vCPUs (AMD EPYC).", "relaxations with a learned potential, and not DFT (104 atoms): 26 s on one shared H100.", "rev-vdW-DF2 relaxation of a slab, 4 runs (96 to 104 atoms): 72 to 449 s each on 16 vCPUs (AMD EPYC, Intel Xeon).", "rev-vdW-DF2 single point on a slab, with a search for lower electronic states, 3 runs (96 to 104 atoms): 53 to 802 s each on 16 vCPUs (AMD EPYC, Intel Xeon).", "r²SCAN+rVV10 single point on a slab, with a search for lower electronic states, 2 runs (96 to 104 atoms): 141 to 631 s each on 16 vCPUs (AMD EPYC, Intel Xeon).", "optB88-vdW single point on a slab, with a search for lower electronic states, 2 runs (96 to 104 atoms): 53 to 75 s each on 16 vCPUs (AMD EPYC).", "RPBE single point on a slab, with a search for lower electronic states, 2 runs (96 to 104 atoms): 51 to 125 s each on 16 vCPUs (AMD EPYC, Intel Xeon).", "rev-vdW-DF2 force constants of an adsorbate by finite differences in the DFT code, 2 runs (104 atoms): 303 to 415 s each on 16 vCPUs (AMD EPYC)."]}